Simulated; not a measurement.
{"title": "On amorphous AlOF, one Al atom takes 2 H in exchange for the surface's halide", "sort": "ligand exchange", "process": "A model of a step in thermal atomic layer etching. Materials and reagents are varied systematically, so this pair needn't be a known or workable etch.", "surface": "amorphous AlOF. The reacting atom is one of the top Al atoms, chosen for its bonds to F. As prepared it has 4 F and 2 O as neighbours, of which 1 F is terminal. But the starting surface here is a rebuilt form that a search found, 0.21 eV below the prepared one in r²SCAN+rVV10, in which the Al atom has 4 F and 2 O as neighbours. An O and an F have also traded sites about 5 Å from that atom, which gives 0.05 eV of that gain.", "notation": "Each energy is that of its equation's right side less the left, so it's negative where energy is released. What isn't in square brackets is a gas.", "series": [{"series": "On fluorides and fluorinated surfaces, a metal atom takes 2 H in exchange for the surface's halide", "what_changes": "the surface", "here": "amorphous AlOF"}, {"series": "On amorphous AlOF, one Al atom takes 2 of an anionic ligand in exchange for the surface's halide", "what_changes": "the ligand", "here": "H"}, {"series": "On amorphous AlOF, one Al atom takes one H after another", "what_changes": "their number", "here": 2}], "method": {"slab": "The slab is the lowest of 16 melts that were quenched within about 25 ps by the learned potential PET-MAD with D3(BJ). Both its sides were relaxed in r²SCAN+rVV10 before its lowest atoms were held. For this record DFT relaxed all but the 50 held atoms of the slab's 108 (Al₃₆O₃₆F₃₆), in a periodic cell of 11.80 by 11.80 Å at 90° (1.39 nm²) that is 30 Å high.", "dft": "Plane-wave PAW DFT in our DFT code, with a cutoff of 570 eV (around which the plane waves fade out), the Γ point alone, Gaussian smearing of 0.02 eV and a dipole correction. Each gas is one molecule in a box, at the same cutoff. Structures were converged on r²SCAN+rVV10's own forces, to 0.03 eV/Å unless a doubt says otherwise, by our optimiser, in which a learned potential only chooses the next point. Each energy is then a single point with a search for lower electronic states, magnetic ones included. The values in HSE06-D3(BJ), rev-vdW-DF2, RPBE and ωB97M-V are such single points on r²SCAN+rVV10's structures, and not those methods' own minima or saddles. RPBE has no dispersion term, so can put a state that dispersion binds, as it does a large adsorbed molecule, far too high.", "search": "Each changed surface was searched with the potential PET-MAD-S 1.6, learned from r²SCAN without spin, with D3(BJ) added, in 432 to 672 relaxations from random starts, short hot dynamics, ligands placed anew and hops of anions. Only forms in which every ligand is whole and bonded to the reacting atom, and no other metal atom has moved by over 1.6 Å, were counted. Those counts include a deeper search, from new starts and with more moves of anions, for the starting surface, the surface with 1 H on its Al atom and 1 F fewer, the surface with 2 H on its Al atom and 2 F fewer and the surface without its Al atom and 3 F. The prepared surface stays the start unless DFT puts another form over 0.1 eV lower. A further search began from a form of the state before that DFT had relaxed. The vacancy was also searched without the limit on moves. More starts were then made from these states' forms and their relatives' (with other ligands, or more or fewer, on this slab or a like one), and most were first relaxed and ranked with a second learned potential. Such a start led DFT to the given form of [the starting surface], [the surface with 1 H on its Al atom and 1 F fewer], [the surface with 2 H on its Al atom and 2 F fewer], [the surface without its Al atom and 3 F] and [the surface without its Al atom and 3 F, with its other metal atoms free to change sites]. This record's counts and times leave out that ranking, and the starts that weren't kept. Molecules' shapes and spins were searched with the learned potential OrbMol-v2. DFT relaxed the lowest one or few of each, and its own lowest is given. A lower form may exist."}, "known_errors": ["This sort missed our check against the temperatures at which chlorosilanes and TiCl₄ begin to etch fluoride powders, which tests only an order. Over 17 cases, the energy of an atom's whole removal from one flat face in r²SCAN+rVV10 put 28 of 38 like pairs (74%) in the measured order, where the mark was 75% and chance gives 50%. Those cases rest on seven slabs, and no other ligand or sort of surface was tested.", "A search with twice the effort and another seed led DFT to a form of one of the changed surfaces over 0.1 eV lower in 11 of 46 repeated cases (by up to 1.33 eV). Those repeats were made without any deeper search. On halides, slabs with 1.5 to 2.1 times the atoms changed 12 cases' energies by 0.076 eV on average (2.1% of their mean size), and by at most 0.22. VASP, on the same structures and where it found the same total moments, changed 26 cases' energies by 0.035 eV on average (1.3% of their mean size), and by at most 0.18. A finer k-mesh changed 24 cases' energies by 0.007 eV on average (0.2% of their mean size), and by at most 0.08.", "With two or more ligands on the atom, one search alone can miss a far lower form. ", "Molecules and crystals passed our check of the changes between like cases, against measured or tabulated enthalpies, which include the vibrations that these energies lack. r²SCAN+rVV10's mean errors, with their shares of the enthalpies' mean size, were 0.17 eV (5%) for 19 sublimations of halides, 0.10 eV (9%) for 13 gaseous dimers and adducts, 0.31 eV (33%) for 9 gas reactions that each exchange two to four F for Cl (half of it from InF₃ alone) and 0.33 eV (35%) for 4 reactions that form gaseous acetylacetonates. In the first two groups its values mostly lie above the enthalpies. On r²SCAN+rVV10's structures the four shares were 4, 8, 50 and 52% in HSE06-D3(BJ); 11, 10, 39 and 46% in rev-vdW-DF2; 43, 42, 41 and 53% in RPBE; 4, 5, 35 and 24% in ωB97M-V.", "Energies are electronic ones, extrapolated to no smearing, with no zero-point, thermal or entropy terms and no spin–orbit coupling. They hold for this slab and coverage, and the slab's size wasn't varied for this case.", "These are differences between minima. No barrier was calculated, nor any decomposition of the ligands, and each gas is the one written molecule, though some would condense or form larger ones."], "doubts": ["An amorphous surface has many unlike sites, and this is one site of one small model."], "values": [{"quantity": "energy to take up the last ligand from its acid", "definition": "[the surface with 1 H on its Al atom and 1 F fewer] + H₂ → [the surface with 2 H on its Al atom and 2 F fewer] + HF", "eV": {"r²SCAN+rVV10": 2.25, "HSE06-D3(BJ)": 1.99, "rev-vdW-DF2": 2.08, "RPBE": 1.84, "ωB97M-V": 2.16}, "agreement": "The 4 methods with dispersion agree on the sign, and span 0.26 eV, or 12% of r²SCAN+rVV10's value. RPBE, without dispersion, has the same sign as r²SCAN+rVV10."}, {"quantity": "energy for the atom to leave with its ligands", "definition": "[the surface with 2 H on its Al atom and 2 F fewer] → [the surface without its Al atom and 3 F] + AlH₂F", "eV": {"r²SCAN+rVV10": 4.81, "HSE06-D3(BJ)": 4.62, "rev-vdW-DF2": 4.0, "RPBE": 2.41, "ωB97M-V": 4.68}, "agreement": "The 4 methods with dispersion agree on the sign, and span 0.81 eV, or 17% of r²SCAN+rVV10's value. RPBE, without dispersion, has the same sign as r²SCAN+rVV10."}, {"quantity": "energy for the atom to leave as its plain halide", "definition": "[the starting surface] → [the surface without its Al atom and 3 F] + AlF₃", "eV": {"r²SCAN+rVV10": 5.57, "HSE06-D3(BJ)": 5.24, "rev-vdW-DF2": 4.59, "RPBE": 2.79, "ωB97M-V": 5.41}, "agreement": "The 4 methods with dispersion agree on the sign, and span 0.98 eV, or 18% of r²SCAN+rVV10's value. RPBE, without dispersion, has the same sign as r²SCAN+rVV10."}, {"quantity": "energy of the whole removal from this site", "definition": "[the starting surface] + 2 H₂ → [the surface without its Al atom and 3 F] + AlH₂F + 2 HF", "eV": {"r²SCAN+rVV10": 9.03, "HSE06-D3(BJ)": 8.35, "rev-vdW-DF2": 7.87, "RPBE": 5.88, "ωB97M-V": 8.67}, "agreement": "The 4 methods with dispersion agree on the sign, and span 1.16 eV, or 13% of r²SCAN+rVV10's value. RPBE, without dispersion, has the same sign as r²SCAN+rVV10."}, {"quantity": "energy of the vacancy's healing", "definition": "[the surface without its Al atom and 3 F] → [the surface without its Al atom and 3 F, with its other metal atoms free to change sites]", "eV": {"HSE06-D3(BJ)": -0.72, "rev-vdW-DF2": -0.57, "RPBE": -0.14, "ωB97M-V": -0.73}}, {"quantity": "dimerisation energy of the product", "definition": "2 AlH₂F → (AlH₂F)₂", "eV": {"r²SCAN+rVV10": -2.07, "HSE06-D3(BJ)": -1.93, "rev-vdW-DF2": -1.78, "RPBE": -1.5, "ωB97M-V": -1.95}, "agreement": "The 4 methods with dispersion agree on the sign, and span 0.29 eV, or 14% of r²SCAN+rVV10's value. RPBE, without dispersion, has the same sign as r²SCAN+rVV10."}, {"quantity": "energy to take up the last ligand from another reagent", "definition": "[the surface with 1 H on its Al atom and 1 F fewer] + SiH₄ → [the surface with 2 H on its Al atom and 2 F fewer] + SiH₃F", "eV": {"r²SCAN+rVV10": 1.1, "HSE06-D3(BJ)": 0.99, "rev-vdW-DF2": 0.98, "RPBE": 0.86, "ωB97M-V": 1.05}, "agreement": "The 4 methods with dispersion agree on the sign, and span 0.12 eV, or 11% of r²SCAN+rVV10's value. RPBE, without dispersion, has the same sign as r²SCAN+rVV10."}, {"quantity": "energy of the whole removal from this site by that reagent", "definition": "[the starting surface] + 2 SiH₄ → [the surface without its Al atom and 3 F] + AlH₂F + 2 SiH₃F", "eV": {"r²SCAN+rVV10": 6.72, "HSE06-D3(BJ)": 6.35, "rev-vdW-DF2": 5.67, "RPBE": 3.94, "ωB97M-V": 6.46}, "agreement": "The 4 methods with dispersion agree on the sign, and span 1.05 eV, or 16% of r²SCAN+rVV10's value. RPBE, without dispersion, has the same sign as r²SCAN+rVV10."}], "notes": ["In the search for the surface with 2 H on its Al atom and 2 F fewer, the learned potential met a form 0.11 eV below the given one, in which a ligand was no longer bonded to the reacting atom, and which DFT didn't calculate. That form was passed over, so the state may be metastable.", "Around the vacancy, 1 of the surface's own O has changed site. That state's energy includes this, on which the methods can differ much.", "The energies of leaving and removal are to the vacancy at the atom's own site. Adding the energy of healing gives them once its neighbours have moved."], "states": {"about": "All of these are r²SCAN+rVV10's, unless a key names another method. An atom's number is its place in the cell, and a bonded neighbour is any atom within about 1.3 times the sum of the covalent radii. A slab's gap and edges are those of the whole thin slab at its k-points, surface states and underside included, so they aren't the material's own. Where a molecule has no bound empty level, its LUMO is a state of its box. The dipole is the whole cell's, and is positive where its positive end is on top. Numbers differ from state to state. Positions are those of the reacting atom, its ligands and their bonded neighbours, or of the atoms around a vacancy, with the vacuum along +z.", "each": [{"state": "the starting surface", "formula": "Al₃₆O₃₆F₃₆", "other_starts_relaxed_by_dft_lie_higher_by_eV": [0.05, 0.17, 0.21], "bonded_neighbours_Å": {"Al1": "F51 1.67, F59 1.93, F38 1.97, F57 2.10, O92 1.83, O83 1.92"}, "bonds_that_tie_it_to_the_surface_Å": {"Al1": [1.83, 1.92, 1.93, 1.97, 2.1]}, "bader_charges_e": {"Al1": 2.63}, "gap_eV": {"r²SCAN+rVV10": 4.72, "HSE06-D3(BJ)": 5.81}, "band_edges_from_the_vacuum_eV": {"r²SCAN+rVV10": {"highest_filled": -8.17, "lowest_empty": -3.46}, "HSE06-D3(BJ)": {"highest_filled": -9.03, "lowest_empty": -3.23}}, "dipole_e_Å": -0.18, "positions_Å": "Al1 8.30 4.44 13.32; F38 10.25 4.76 13.24; F51 8.59 3.05 14.20; F57 8.59 6.01 14.68; F59 6.50 4.71 13.95; O83 7.48 3.70 11.75; O92 8.21 5.95 12.31"}, {"state": "the surface with 1 H on its Al atom and 1 F fewer", "formula": "Al₃₆HO₃₆F₃₅", "other_starts_relaxed_by_dft_lie_higher_by_eV": [0.09, 0.09, 0.26, 0.36, 0.54, 0.54], "bonded_neighbours_Å": {"Al1": "H108 1.57, O91 1.82, O82 1.88, F58 1.95, F38 2.02"}, "bonds_that_tie_it_to_the_surface_Å": {"Al1": [1.82, 1.88, 1.95, 2.02]}, "ligands'_bonds_to_metal_atoms_Å": ["H: H108–Al1 1.57"], "rise_from_its_starting_place_Å": -0.06, "bader_charges_e": {"Al1": 2.53, "H108": -0.73}, "gap_eV": {"r²SCAN+rVV10": 4.77, "HSE06-D3(BJ)": 5.86}, "dipole_e_Å": -0.14}, {"state": "the surface with 2 H on its Al atom and 2 F fewer", "formula": "Al₃₆H₂O₃₆F₃₄", "other_starts_relaxed_by_dft_lie_higher_by_eV": [0.09, 0.09, 0.26, 0.26, 0.61], "bonded_neighbours_Å": {"Al1": "H107 1.57, H108 2.01, O90 1.81, O81 1.89, F38 1.96, F56 2.34"}, "bonds_that_tie_it_to_the_surface_Å": {"Al1": [1.81, 1.89, 1.96, 2.34]}, "ligands'_bonds_to_metal_atoms_Å": ["H: H107–Al1 1.57", "H: H108–Al1 2.01, H108–Al21 1.63"], "rise_from_its_starting_place_Å": -0.05, "bader_charges_e": {"Al1": 2.5, "H107": -0.72, "H108": -0.78, "sum over the ligands": -1.51}, "gap_eV": {"r²SCAN+rVV10": 4.77, "HSE06-D3(BJ)": 5.86}, "band_edges_from_the_vacuum_eV": {"r²SCAN+rVV10": {"highest_filled": -8.08, "lowest_empty": -3.31}, "HSE06-D3(BJ)": {"highest_filled": -8.93, "lowest_empty": -3.07}}, "dipole_e_Å": -0.11, "positions_Å": "Al1 8.33 4.39 13.27; Al21 5.45 5.94 13.45; F38 10.26 4.74 13.24; F56 8.68 6.17 14.74; O81 7.47 3.69 11.74; O90 8.22 5.92 12.31; H107 8.48 3.21 14.30; H108 6.49 4.79 13.96"}, {"state": "H₂", "formula": "H₂", "bonded_neighbours_Å": {"H1": "H2 0.74"}, "bader_charges_e": {"H1": 0.0, "H2": 0.0}}, {"state": "HF", "formula": "HF", "bonded_neighbours_Å": {"H1": "F2 0.92"}, "bader_charges_e": {"H1": 0.72, "F2": -0.72}}, {"state": "the surface without its Al atom and 3 F", "formula": "Al₃₅O₃₆F₃₃", "other_starts_relaxed_by_dft_lie_higher_by_eV": [0.07, 0.2, 0.29, 0.48], "bonded_neighbours_Å": {"F53": "Al2 1.87, Al7 2.02, Al22 2.11", "F55": "Al20 1.65", "O79": "Al6 1.68, Al22 1.73", "F37": "Al30 1.81, Al2 2.04", "Al22": "O79 1.73, O78 1.76, O81 1.82, O70 1.88, F53 2.11", "Al2": "O77 1.79, O100 1.83, O98 1.85, F53 1.87, F37 2.04", "Al30": "O94 1.76, O83 1.76, F37 1.81, F41 1.97, F54 2.11", "Al7": "O77 1.74, O97 1.76, O70 1.77, O83 1.82, F53 2.02"}, "gap_eV": {"r²SCAN+rVV10": 4.29, "HSE06-D3(BJ)": 5.41}, "dipole_e_Å": -0.19, "positions_Å": "Al2 20.20 7.27 13.61; Al7 21.09 7.03 10.95; Al22 18.78 5.18 10.91; Al30 23.31 5.81 12.74; F37 21.96 6.26 13.87; F53 20.14 5.91 12.34; F55 18.23 4.63 14.16; O79 19.24 3.65 11.57"}, {"state": "AlH₂F", "formula": "AlH₂F", "bonded_neighbours_Å": {"Al1": "H3 1.57, H2 1.57, F4 1.65"}, "bader_charges_e": {"Al1": 2.37, "H2": -0.74, "H3": -0.74, "F4": -0.89}, "homo_lumo_gap_eV": {"r²SCAN+rVV10": 6.01, "HSE06-D3(BJ)": 6.61}, "positions_Å": "Al1 7.66 8.07 7.95; H2 9.21 8.25 8.05; H3 6.85 7.65 6.67; F4 6.78 8.35 9.32"}, {"state": "AlF₃", "formula": "AlF₃", "bonded_neighbours_Å": {"Al1": "F4 1.63, F3 1.63, F2 1.63"}, "bader_charges_e": {"Al1": 2.6, "F4": -0.87}}, {"state": "the surface without its Al atom and 3 F, with its other metal atoms free to change sites", "formula": "Al₃₅O₃₆F₃₃", "other_starts_relaxed_by_dft_lie_higher_by_eV": [0.17, 0.2, 0.35, 0.63, 0.95, 1.04], "bonded_neighbours_Å": {"Al34": "F50 1.65, O79 1.75, O88 1.78, O98 1.83", "F50": "Al34 1.65", "O88": "Al34 1.78, Al7 1.92, Al2 2.00, Al22 2.03", "O79": "Al34 1.75, Al6 1.76, Al22 1.91", "Al2": "O77 1.76, O98 1.86, O88 2.00, F54 1.80, F37 1.88", "F37": "Al30 1.85, Al2 1.88", "Al20": "F40 1.66, O81 1.78, O86 1.79, O98 1.84", "Al30": "O83 1.74, O94 1.74, F37 1.85, F41 1.93, F55 2.10"}, "gap_eV": {"r²SCAN+rVV10": 4.68, "HSE06-D3(BJ)": 5.76}, "dipole_e_Å": -0.18}, {"state": "(AlH₂F)₂", "formula": "Al₂H₄F₂", "bonded_neighbours_Å": {"Al1": "H3 1.57, H2 1.57, F4 1.82, F8 1.82", "Al5": "H6 1.57, H7 1.57, F8 1.82, F4 1.82"}, "bader_charges_e": {"Al1": 2.41, "Al5": 2.41, "H7": -0.75, "F8": -0.92}}, {"state": "SiH₄", "formula": "SiH₄", "bonded_neighbours_Å": {"Si1": "H2 1.48, H4 1.48, H3 1.48, H5 1.48"}, "bader_charges_e": {"Si1": 2.77, "H5": -0.69}}, {"state": "SiH₃F", "formula": "SiH₃F", "bonded_neighbours_Å": {"Si1": "H3 1.48, H2 1.48, H4 1.48, F5 1.60"}, "bader_charges_e": {"Si1": 2.96, "H4": -0.7, "F5": -0.87}}]}, "run_times": ["r²SCAN+rVV10 relaxation in our DFT code, with the learned potential PET-MAD choosing the steps, 29 runs (104 to 108 atoms): 40 to 246 s each on 16 vCPUs (AMD EPYC, AMD EPYC 9755, Intel Xeon, Intel Xeon 6975P-C).", "r²SCAN+rVV10 single point in our DFT code, with a search for lower electronic states, 29 runs (104 to 108 atoms): 44 to 262 s each on 16 vCPUs (AMD EPYC, AMD EPYC 9755, Intel Xeon).", "search for low forms with the learned potential PET-MAD and D3(BJ), 12 runs (104 to 108 atoms): 757 to 4,035 s each on 16 vCPUs (AMD EPYC).", "search for low forms with the learned potential PET-MAD and D3(BJ) (108 atoms): 3,454 s on 32 vCPUs (AMD EPYC).", "rev-vdW-DF2 single point in our DFT code, with a search for lower electronic states, 5 runs (104 to 108 atoms): 71 to 82 s each on 16 vCPUs (AMD EPYC 9755).", "RPBE single point in our DFT code, with a search for lower electronic states, 5 runs (104 to 108 atoms): 40 to 50 s each on 16 vCPUs (AMD EPYC 9755).", "HSE06-D3(BJ) single point in our DFT code, with a search for lower electronic states, 5 runs (104 to 108 atoms): 12 to 19 s each on one H100.", "ωB97M-V single point in our DFT code, with a search for lower electronic states, 5 runs (104 to 108 atoms): 27 to 35 s each on one H100.", "search for a molecule's low forms with the learned potential OrbMol-v2, 7 runs (2 to 7 atoms): 13 to 26 s each on 8 vCPUs (AMD EPYC).", "r²SCAN+rVV10 relaxation of a molecule in our DFT code, with the learned potential OrbMol-v2 choosing the steps, 7 runs (2 to 8 atoms): 10 to 37 s each on 16 vCPUs (AMD EPYC, Intel Xeon).", "r²SCAN+rVV10 single point of a molecule in our DFT code, with a search for lower electronic states, 7 runs (2 to 8 atoms): 29 to 121 s each on 8 vCPUs (AMD EPYC, Intel Xeon).", "rev-vdW-DF2 single point of a molecule in our DFT code, with a search for lower electronic states, 7 runs (2 to 8 atoms): 16 to 53 s each on 8 vCPUs (AMD EPYC, Intel Xeon).", "RPBE single point of a molecule in our DFT code, with a search for lower electronic states, 7 runs (2 to 8 atoms): 8 to 23 s each on 8 vCPUs (AMD EPYC, Intel Xeon).", "HSE06-D3(BJ) single point of a molecule in our DFT code, with a search for lower electronic states, 7 runs (2 to 8 atoms): 19 to 56 s each on 8 vCPUs (AMD EPYC, Intel Xeon).", "ωB97M-V single point of a molecule in our DFT code, with a search for lower electronic states, 6 runs (2 to 5 atoms): 63 to 215 s each on 8 vCPUs (AMD EPYC, Intel Xeon).", "a run of our DFT code that needed more memory (8 atoms): 118 s on 8 vCPUs (Intel Xeon).", "ωB97M-V single point of a molecule in our DFT code, with a search for lower electronic states (8 atoms): 86 s on 16 vCPUs (AMD EPYC)."]}